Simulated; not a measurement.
{"film": "hydrogenated amorphous silicon carbonitride (SiCN:H) with 21% H", "guest": "Cs", "charge": "+1", "method": "Plane-wave PAW DFT in our DFT code, at Γ, in fixed periodic cells with one added atom of the guest. Many starts were proposed by a learned potential, and r²SCAN found every structure here, with a cutoff of 330 eV, coarse grids and a held total spin. Energies are single points at those structures, with a free spin and the program's search for lower electronic states, in r²SCAN, r²SCAN+rVV10 and PBEsol at 570 eV, and in HSE06 and DD-PBE0 at 510 eV. (The cutoffs are smooth, and the program's warnings quote their upper ends, 10% higher.) Another method may prefer another site, spin or path than r²SCAN's. DD-PBE0 is PBE0 with 1/ε∞ of exact exchange, here 0.23. A full shell with a wide gap was tested for a magnetic state only in r²SCAN. There is no spin–orbit coupling, and no thermal or zero-point term. A cell's highest filled and lowest empty Kohn–Sham levels are given where they lie at the guest, shifted for its images, which can put them outside the gap.", "cells": "The film is modelled by 5 periodic cells, with no surface, which were chosen from 12 for a low energy and a wide gap. Each was built from chosen groups, with no dangling bond, by Wooten, Winer and Weaire's bond switching on our own rough springs, at a chosen 2.35 g/cm³, so its chemistry is assumed, and a deposited film has more defects. The learned potential PET-MAD-S 1.6 then relaxed each, with or without a brief anneal, and kept whichever of 60 or more local disturbances lowered it, and r²SCAN+rVV10 relaxed it to zero stress. This record uses 2 of them. Once relaxed, the first has one twofold N.", "check_against_measurements": "This film and charge haven't been checked. In the method's main check, which it missed, singly charged ions' barriers in SiO₂ and As₂Se₃ were about a quarter too low. Six looser comparisons were from 56% too low to 31% too high, and four disputed or doubtful measurements were missed by factors of 2 to 9.", "known_errors": "Cells' barriers scatter by a median 21% of their mean. A missed chain leaves a barrier too high, and a missed site too low. Searched twice as hard from another seed, 11 barriers under 2.8 eV moved by a mean of 7% (37% at worst). Higher ones are usually too high: 11 moved by a mean of 12% (39% at worst), mostly downwards. The RPA, at r²SCAN's structures, differed from 113 full shells' barriers by a mean of 4%, and VASP's r²SCAN from 14 barriers by 1%. In cells four times as large, 9 barriers at charge +1 moved by a mean of 1.4%, and 3 other saddles weren't found again. Real films have rarer and deeper traps, and other defects, than a few small cells do.", "film_alone": {"atoms_in_a_cell": {"Si": 46, "N": 32, "C": 26, "H": 28}, "density_g_per_cm3": 2.51, "r²SCAN_permittivity_at_Γ_as_a_median_of_three_cells": {"static": 7.48, "optical": 4.29}, "gap_at_Γ_eV": {"r²SCAN": 3.16, "r²SCAN+rVV10": 3.14, "PBEsol": 2.68, "HSE06": 3.91, "DD-PBE0": 4.5}, "flaws_summed_over_these_cells": {"N with 2 bonds": 1, "C with 5 bonds": 1, "Si with 5 bonds": 1, "N with 4 bonds": 1}}, "definitions": "A cell's barrier is the highest top on the lowest chain of hops found that takes the guest from its lowest site to a site at least 10 Å away, and counts from the lowest site. The search, in r²SCAN, pulled the guest from the low sites in many directions, ran elastic bands between some of them, converged the saddles that mattered, and relaxed to both sides of each. The other methods were run only at the first site and r²SCAN's one or two highest tops, so they can miss their own highest. It's that atom's own barrier, with no field and no other defect. The charge is the whole cell's, and the barrier has no correction for its images. The film's strain energy is that of its atoms as they stand, with the guest taken away, over the untouched film. Its lasting change compares the last site with the first, each emptied and relaxed. Two of the film's atoms count as bonded up to 0.33 Å over their covalent radii's sum, unless both are Si, Ge, B or P and they share two or more N, O or C neighbours. A bond is listed as broken or made only if their distance also changes by over 0.5 Å, and a metal's contacts with metals, Si or Ge aren't listed.", "this_charge's_mean_energy_over_the_stablest_at_mid-gap_eV": {"r²SCAN": 0.0, "HSE06": 0.0}, "methods_spread_percent_of_r²SCAN's": 12, "methods_agree_on_the_cells'_order": true, "by_cell": {"cell 1": {"search": "12 paths that a learned potential proposed, 427 pulls (29 of them drawing together atoms of the film that had lost a bond) and 8 bands met 109 sites and 61 converged saddles, in 20,210 force calls, of which the last 7,760 gained little or nothing.", "r²SCAN": {"lowest_site": {"film's_bonds_changed": {"broken": {"Si–C": 2, "Si–N": 2, "Si–H": 1}, "made": {"Si–N": 3, "Si–C": 1, "Si–H": 1}}, "neighbours_Å": "H 2.56, H 2.69, H 2.75, H 2.77, H 2.82, N 2.97, N 3.10, N 3.41, N 3.62, N 3.63", "guest's_Bader_charge_e": 0.83, "cell's_moment_μB": 0, "film's_strain_energy_eV": -1.19, "atoms_within_3.6_Å_of_the_guest_xyz": "H -0.77 2.31 0.79; H 1.47 -1.37 -1.78; H -0.94 -1.92 1.73; H -2.07 -1.41 -1.18; H 0.19 -2.50 -1.28; N -1.12 1.97 1.69; N 2.15 -1.20 1.66; C 0.67 -2.02 -2.13; H 1.59 -2.05 1.70; N 0.88 1.93 -2.27; C -2.24 -0.96 -2.17; H -2.61 0.04 -2.00; N 2.75 1.96 -0.48; Si -0.65 -1.06 -3.20; Si 1.47 2.96 -1.14"}, "highest_top": {"distance_from_the_lowest_site_Å": 7.5, "film's_bonds_changed_since_then": {"broken": {"Si–N": 4, "Si–C": 1, "Si–H": 1}, "made": {"Si–N": 3, "Si–C": 1, "Si–H": 1}}, "neighbours_Å": "H 2.27, H 2.33, H 2.54, H 2.77, H 2.90, N 3.02", "guest's_Bader_charge_e": 0.81, "cell's_moment_μB": 0, "film's_strain_energy_eV": 1.11, "atoms_within_3.6_Å_of_the_guest_xyz": "H 0.16 -0.12 2.26; H -0.46 1.68 -1.54; H -0.60 -1.66 -1.82; H 2.71 -0.54 0.18; C -0.54 1.14 -2.47; H -0.71 -2.23 1.70; C 0.20 -2.38 -1.67; N -2.54 0.71 1.48; C 2.61 -1.60 -0.08; H -2.79 -0.27 1.39; Si 0.26 1.17 2.90; Si 1.95 -1.89 -1.90; C -0.07 -3.06 1.41; H 2.52 1.68 -1.51; Si 1.11 0.78 -3.25; N 0.12 2.77 2.18; Si 1.85 -2.82 1.23"}, "hops": [{"top_eV": 2.38, "neighbours_at_the_top_Å": "H 2.31, H 2.32, H 2.56, H 2.63, N 2.66, H 2.66", "next_site_eV": 0.47, "neighbours_there_Å": "H 2.48, H 2.50, H 2.65, H 2.77, H 2.80, N 2.82, N 2.92, C 3.59", "guest_moves_Å": 3.5, "film's_largest_move_Å": 1.8, "lesser_sites_passed": 1}, {"top_eV": 3.58, "neighbours_at_the_top_Å": "H 2.35, H 2.48, H 2.48, H 2.57, H 2.76, N 2.79, N 2.89, C 3.55", "next_site_eV": 1.73, "neighbours_there_Å": "H 2.40, H 2.47, H 2.52, H 2.54, H 2.69, N 2.77, N 2.89, C 3.45", "guest_moves_Å": 0.3, "film's_largest_move_Å": 3.4, "lesser_sites_passed": 3}, {"top_eV": 2.45, "neighbours_at_the_top_Å": "H 2.33, H 2.35, H 2.75, Si 2.92, N 2.94, H 2.95, N 2.95, N 2.99", "next_site_eV": 0.82, "neighbours_there_Å": "H 2.72, H 2.77, H 2.80, H 2.84, H 2.90, N 2.96, N 3.07, N 3.45, Si 3.55", "guest_moves_Å": 3.5, "film's_largest_move_Å": 1.5, "lesser_sites_passed": 3}, {"top_eV": 1.28, "neighbours_at_the_top_Å": "H 2.31, H 2.66, H 2.79, H 2.86, N 2.88, H 2.98, N 3.09, N 3.32, Si 3.37, C 3.47", "next_site_eV": 1.12, "neighbours_there_Å": "H 2.47, H 2.62, H 2.83, H 2.94, N 2.95, H 3.01, N 3.11, C 3.37, N 3.41, Si 3.44, C 3.61", "guest_moves_Å": 0.2, "film's_largest_move_Å": 2.0}, {"neighbours_at_the_top_Å": "H 2.27, H 2.33, H 2.54, H 2.77, H 2.90, N 3.02", "next_site_eV": 1.28, "neighbours_there_Å": "H 2.40, H 2.47, H 2.60, H 2.74, N 2.85, H 3.09", "guest_moves_Å": 7.3, "film's_largest_move_Å": 1.7, "lesser_sites_passed": 1}], "film's_bonds_changed_at_the_end": {"broken": {"Si–N": 4, "Si–C": 1, "Si–H": 1}, "made": {"Si–N": 3, "Si–C": 1, "Si–H": 1}}, "lasting_change_in_the_film_eV": 0.52}}, "cell 2": {"search": "424 pulls and 12 bands met 58 sites and 11 converged saddles, in 19,016 force calls, of which the last 9,566 gained little or nothing.", "r²SCAN": {"lowest_site": {"film's_bonds_changed": "none", "neighbours_Å": "H 2.46, H 2.56, H 3.07, N 3.12, H 3.12, N 3.22, N 3.43, N 3.50", "guest's_Bader_charge_e": 0.86, "cell's_moment_μB": 0, "film's_strain_energy_eV": 0.46, "atoms_within_3.6_Å_of_the_guest_xyz": "H -0.15 2.29 0.89; H 0.87 -2.26 -0.84; H -1.23 0.83 2.69; N -1.73 0.22 -2.58; H 3.09 -0.19 -0.35; N -2.82 -1.34 0.77; H -1.09 -0.31 -3.17; H 0.85 -0.03 -3.27; N -2.93 1.75 0.37; N -0.75 -2.06 2.73"}, "highest_top": {"distance_from_the_lowest_site_Å": 7.0, "film's_bonds_changed_since_then": "none", "neighbours_Å": "H 2.11, H 2.62, C 2.65, N 2.67, N 2.73, Si 2.75, H 3.15", "guest's_Bader_charge_e": 0.75, "cell's_moment_μB": 0, "film's_strain_energy_eV": 3.56, "atoms_within_3.6_Å_of_the_guest_xyz": "H 1.51 -0.46 1.40; H -2.17 1.01 1.08; C -2.25 -0.03 1.39; N 0.48 0.07 -2.63; N 2.08 1.50 -0.92; Si -2.57 -0.95 -0.31; C 2.58 -0.29 1.35; N -2.08 -0.91 -2.07; H -1.22 2.66 0.94; Si 2.60 1.53 0.77; H -1.25 2.59 -1.29; Si -0.58 -1.30 -2.82; Si 2.16 0.45 -2.35; Si -1.43 -0.14 3.09; C 1.43 2.43 1.94; Si 3.11 -1.58 0.02; C -1.79 2.14 -2.13; Si -0.40 1.47 -3.17; C 0.18 -2.79 -2.16; Si -0.42 2.81 2.18"}, "hops": [{"top_eV": 5.08, "neighbours_at_the_top_Å": "H 2.35, H 2.35, H 2.57, N 2.79, N 2.83, C 2.85, N 2.93, Si 2.93", "next_site_eV": 4.48, "neighbours_there_Å": "H 2.40, H 2.52, H 2.55, H 2.59, N 2.83, N 2.85, N 2.97, Si 2.97, C 3.04, N 3.05", "guest_moves_Å": 6.1, "film's_largest_move_Å": 1.7, "lesser_sites_passed": 2}, {"top_eV": 5.94, "neighbours_at_the_top_Å": "H 2.42, H 2.52, H 2.55, C 2.64, N 2.77, N 2.88, N 2.94, Si 2.95, C 3.05", "next_site_eV": 5.78, "neighbours_there_Å": "H 2.41, H 2.49, H 2.49, H 2.58, N 2.71, N 2.80, Si 2.89, N 2.93, C 3.06", "guest_moves_Å": 0.4, "film's_largest_move_Å": 3.1}, {"top_eV": 6.21, "neighbours_at_the_top_Å": "H 2.11, H 2.62, C 2.65, N 2.67, N 2.73, Si 2.75, H 3.15", "next_site_eV": 3.51, "neighbours_there_Å": "H 2.47, H 2.51, N 2.76, N 2.80, C 2.92, Si 3.07, C 3.19, N 3.21", "guest_moves_Å": 3.7, "film's_largest_move_Å": 2.3}, {"top_eV": 5.4, "top_is": "the highest point of a pull or a band, as no saddle converged", "neighbours_at_the_top_Å": "H 2.06, H 2.63, Si 2.69, N 2.70, N 2.73, C 3.05, H 3.21, N 3.54", "next_site_eV": 1.81, "neighbours_there_Å": "H 2.51, H 2.58, H 2.60, H 2.61, H 2.62, H 2.65, N 2.94, H 3.01, N 3.10, Si 3.14, C 3.21, C 3.33", "guest_moves_Å": 4.1, "film's_largest_move_Å": 1.7}, {"top_eV": 4.87, "top_is": "the highest point of a pull or a band, as no saddle converged", "neighbours_at_the_top_Å": "H 2.17, H 2.62, Si 2.77, H 2.81, C 2.83, Si 2.97, N 3.01, N 3.09", "next_site_eV": 1.23, "neighbours_there_Å": "H 2.51, H 2.56, H 2.60, H 2.65, H 2.69, H 2.80, H 2.97, N 3.01, Si 3.18, N 3.19, C 3.24, C 3.36", "guest_moves_Å": 0.2, "film's_largest_move_Å": 1.3}, {"top_eV": 3.99, "neighbours_at_the_top_Å": "H 2.42, H 2.47, H 2.48, N 2.78, N 2.79, Si 2.85, N 2.93, Si 3.07, C 3.62", "next_site_eV": 0.43, "neighbours_there_Å": "H 2.49, H 2.61, H 2.66, H 2.98, H 2.98, N 3.32", "guest_moves_Å": 7.9, "film's_largest_move_Å": 0.5, "lesser_sites_passed": 1}], "film's_bonds_changed_at_the_end": {"broken": {"Si–N": 2, "Si–C": 2}, "made": {"Si–H": 1, "Si–N": 1}}, "lasting_change_in_the_film_eV": 0.03}}}, "doubts": ["Some of these results are doubtful; see the notes after them."], "notes_on_the_results": {"doubts": ["At the lowest site in cell 1, the guest binds to or undoes a flaw of the cell's own (C with 5 bonds, N with 2 bonds), which may hold some of the charge, and may be rarer in a real film.", "In cell 1 a clearly lower chain goes 9.5 Å, so the barrier depends much on the distance that is asked."]}, "run_times": ["further relaxations at one charge, in r²SCAN at the searches' cutoff, in our DFT code, 2 runs (133 atoms): 54 to 61 s each on one H100.", "a stretch of the search for hops, in r²SCAN at the searches' cutoff, in our DFT code, 5 runs (133 atoms): 310 to 1,704 s each on one H100.", "searches for saddles and their ends with a learned potential, and not DFT, 4 runs (133 atoms): 24 to 221 s each on one shared H100.", "saddles from proposed paths, in r²SCAN at the searches' cutoff, in our DFT code (133 atoms): 318 s on one H100.", "single points in r²SCAN, with the search for lower states, in our DFT code, 8 runs (132 to 133 atoms): 85 to 382 s each on 8 vCPUs (AMD EPYC 9755).", "single points in r²SCAN, then r²SCAN+rVV10, then PBEsol, with the search for lower states, in our DFT code, 5 runs (133 atoms): 68 to 95 s each on 8 vCPUs (AMD EPYC 9755).", "single points in HSE06, then DD-PBE0, with the search for lower states, in our DFT code, 5 runs (133 atoms): 18 to 33 s each on one H100.", "relaxations of the film with the guest taken out, in r²SCAN at the searches' cutoff, in our DFT code, 2 runs (132 atoms): 236 to 412 s each on 4 vCPUs (AMD EPYC 9755)."]}